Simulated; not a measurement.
{"formula": "Mg2Al4Si5O18", "space_group": "Cccm", "property": "point defect", "of": {"defect": "Al on Si's site", "site": ["Si", "4a", 0, 0, 0.25]}, "method": {"name": "DD-RSH-CAM supercell at one k-point, with the atoms held where r²SCAN left them after a search in PBEsol, and corrected for its size", "program": "VASP 6.6.1, with our DFT code for the band gap and the permittivities, and pydefect 0.10.1 for the correction", "known_error": "This sort of defect wasn't checked systematically, but donors' levels deeper than 0.1 eV were 0.4 eV from measured ones on average, and anion vacancies' 0.2 eV."}, "notes": ["Charges from +1 to −1 were calculated, in a supercell of 116 atoms whose images lie 9.7 Å apart. There, at one mean-value k-point, away from Γ, VASP relaxed nine defect structures with PBEsol, and then, with r²SCAN, the best at each charge that the defect held. A relaxation stops, often at its first step in the second functional, once it is predicted to gain under 4 meV more in the first or 8 meV in the second, and that gain is counted. One that runs out of steps may have up to 50 meV left. The size correction (after Kumagai and Oba) uses a static permittivity of 4.4 to 5.0 by axis. Of three sites it is on the one that is lowest at a charge of −1, by 0.30 and 0.37 eV in PBEsol. Its other charges were started only there, and on another site its levels may differ.", "Only the nearest neighbours are listed, so longer bonds may be left out.", "In our tests on nine oxides of Zn, Cd or main-group metals, DD-RSH-CAM's gap was always wider than the measured one, by 0.7 eV on average. So this gap may be too wide, and levels may lie nearer one edge or both than is given.", "The remaining notes are on the crystal's structure and ground state.", "The gap in r²SCAN is typically 20 to 30% too narrow, by our tests."], "caution": "Some of these results are doubtful; see the notes after them.", "structure": {"cell": {"a": 9.721, "b": 17.09, "c": 9.37}, "sites": [["Mg", "8h", 0, 0.1624, 0.25], ["Al", "8k", 0.25, 0.25, 0.25], ["Al", "8l", 0.1916, 0.0508, 0], ["Si", "4a", 0, 0, 0.25], ["Si", "8l", 0.0781, 0.3071, 0], ["Si", "8l", 0.2381, 0.6355, 0], ["O", "8l", 0.0797, 0.6648, 0], ["O", "8l", 0.1851, 0.3774, 0], ["O", "8l", 0.2499, 0.5435, 0], ["O", "16m", 0.0836, 0.0625, 0.1511], ["O", "16m", 0.1028, 0.2524, 0.1413], ["O", "16m", 0.189, 0.1737, 0.3584]], "relaxed_in": "r²SCAN", "starting_structure": "a calculated one from the Materials Project"}, "values": {"host_band_gap_eV": 9.89, "stable_charges": [0, -1], "further_charges_may_be_stable": true, "transition_levels": [{"charges": "0/-1", "above_valence_band_eV": 3.6, "below_conduction_band_eV": 6.29}]}, "ground_state": {"method": "r²SCAN", "program": "our DFT code", "energy_above_hull_meV_per_atom": 0, "magnetic_order": "none"}, "notes_on_the_results": {"notes": ["VASP then ran DD-RSH-CAM on three of the defect's structures and on the perfect cell, with the atoms held. Those are the states that were stable in r²SCAN or might become so, and the hybrid hasn't tested any other charge. The valence-band top is the perfect cell's highest level, moved by r²SCAN's step from its k-point to the true top, and the gap of 9.9 eV is DD-RSH-CAM's by our DFT code. DD-RSH-CAM's share of exact exchange falls from 100% at short range to 43% at long range, which is the inverse of the crystal's electronic permittivity, and is half way between at 0.4 Å.", "As the Fermi level rises through the gap, the defect's charge goes from 0 to −1. (0/−1) lies 3.60 eV above the valence-band top and 6.29 eV below the conduction-band bottom. No positive state was found to be stable in the gap (but no starting structure put a second hole into the first one's distortion).", "Counting from the valence-band top, the study from r²SCAN's energies, in HSE06's gap of 6.7 eV, has (0/−1) at 2.27 eV. That puts (0/−1) 4.45 eV below HSE06's conduction-band bottom. That study's energy at a charge of 0 isn't plain r²SCAN's, whose self-interaction tends to spread a carrier. The trapped hole's energy is taken from its orbital, as calculated in the same structure without that carrier.", "At a charge of −1, it has 4 O at 1.76 Å, where Si had 4 O at 1.63 Å. At a charge of 0, with one unpaired electron and 88% of the atoms' spin on one O, it has 4 O at 1.72 to 1.86 Å, where Si had 4 O at 1.63 Å.", "At a charge of 0, DD-RSH-CAM leaves a force of 1.0 eV/Å, net of any in the perfect cell, on an atom, so that state might gain up to some tenths of an eV by relaxing. With self-interaction taken out, the study in r²SCAN traps a hole 2.27 eV from the valence-band top, at a charge of 0. Methods can differ by half an eV or more on such a carrier, even on one structure.", "The remaining notes are on the crystal's structure and ground state.", "Learned potentials relaxed some other structures of this formula and put them higher, and DFT didn't calculate them, so one may still be lower."]}, "run_times": {"this_property": ["Our DFT code, r²SCAN DFPT permittivity and Born charges with their ground state (58 atoms, 16 k-points, further k-points of its own for the field's response): 41 s on 16 vCPUs (AMD EPYC).", "Our DFT code, RPA@r²SCAN dielectric matrix at one q-point with its ground state (58 atoms, 1 k-point, 3,247 empty bands, 100 eV screening cutoff): 3.2 min on 16 vCPUs (AMD EPYC).", "Our DFT code, DD-RSH-CAM single point (58 atoms, 8 k-points): 2.5 min on 32 vCPUs (AMD EPYC).", "Our DFT code, DD-RSH-CAM's screened stand-in single point with band energies (58 atoms, 8 k-points, bands at 1 k-point): 2.7 min on 32 vCPUs (AMD EPYC).", "Our DFT code, r²SCAN single point (58 atoms, 16 k-points): 33 s on 4 vCPUs (AMD EPYC).", "Our DFT code, HSE06 single point with band energies (58 atoms, 8 k-points, bands at 1 k-point): 2.2 min on 32 vCPUs (AMD EPYC).", "Our DFT code, r²SCAN single point with band energies (58 atoms, 3×3×3 k-mesh, bands at 4 k-points): 15 s on 16 vCPUs (AMD EPYC).", "Our DFT code, r²SCAN DFPT Γ-point phonons, permittivity and Born charges with their ground state (58 atoms, 16 k-points, further k-points of its own for the field's response): 4.8 min on 16 vCPUs (AMD EPYC).", "pydefect, finite-size charge corrections, 17 runs: 2 to 5 s each on 4 vCPUs, summing to 54 s.", "Its runs, timed or not, include those on the perfect crystal, and the semilocal search for the defect's structures."]}}